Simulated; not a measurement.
{"formula": "TaNb6Pd", "space_group": "Pm-3", "property": "electric field gradients and quadrupole couplings", "method": {"name": "r²SCAN", "program": "dft", "known_error": "In our tests on 74 crystals, 83 quadrupole couplings of various elements lay typically 10% from the measured ones, and within 25% four times in five, though small ones can be far off."}, "notes": ["The gradients are for atoms at rest. Vzz is the tensor's principal value of largest size. A coupling is the size of eQVzz/h, for the isotope's tabulated quadrupole moment Q (Stone, IAEA, INDC(NDS)-0833, 2021).", "Spin–orbit coupling is left out, which can move the gradients at and beside Ta. In our tests it moved some heavy elements' by next to nothing, and Bi's in Bi₂Se₃ by over half."], "values": {"sites": {"Ta": {"Vzz_1e21_V_per_m2": 0.0}, "Nb": {"Vzz_1e21_V_per_m2": 11.2, "asymmetry": 0.22, "Vzz_axis": "along ⟨100⟩ (towards a neighbouring Nb)", "isotope": "93Nb", "quadrupole_coupling_size_MHz": 86.5, "highest_NQR_line_MHz": 14.4}, "Pd": {"Vzz_1e21_V_per_m2": 0.0}}}, "structure": {"cell": {"a": 5.229}, "sites": [["Ta", "1a", 0, 0, 0], ["Nb", "6f", 0.2498, 0, 0.5], ["Pd", "1b", 0.5, 0.5, 0.5]], "relaxed_in": "r²SCAN", "starting_structure": "a calculated one from the Alexandria database"}, "ground_state": {"method": "r²SCAN", "program": "dft", "energy_above_hull_meV_per_atom": 48, "magnetic_order": "none"}, "notes_on_the_results": {"notes": ["By Löwdin's projections, Nb's d orbitals hold 4.32 electrons, and dxy + dx²−y² − (dxz + dyz)/2 − dz² is −0.25, with z along the axis of Vzz. These counts move charge from anions to cations, so they compare only between sites with like neighbours, and to about 0.03 electron. A positive imbalance makes Vzz more positive, but uneven p orbitals, which aren't counted, often outweigh it."]}, "run_times": {"this_property": ["r²SCAN single point with electric field gradients (8 atoms, 2,662 k-points): 5 s on 16 vCPUs (AMD EPYC).", "r²SCAN single point with electric field gradients (8 atoms, 1,372 k-points): 27 s on 4 vCPUs (Intel Xeon).", "r²SCAN single point (8 atoms, 686 k-points): 25 s on 4 vCPUs (Intel Xeon).", "Together these used 4.8 vCPU-minutes."]}}